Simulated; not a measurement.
{"title": "Diffusion of Al through Au, by vacancies", "series": ["Al in elemental metals, on the host's site", "Guests in Au, on the host's site"], "method": "Plane-wave PAW DFT in our DFT code, in a neutral periodic cell of the ideal crystal, of fixed size, at 0 K, with no zero-point energy or spin–orbit coupling. The learned potential PET-MAD-S 1.6 proposed starting structures, and gives none of the values. r²SCAN relaxed them with quicker settings: a 2×2×2 k-mesh, a smearing of 0.2 eV, coarser grids, larger cores for a host's late metals, and plane waves that fade out around 390 eV. r²SCAN's energies are single points at those structures, on a 6×6×6 mesh (interpolated from a coarser one) with that cutoff at 450 eV and a search for lower electronic and magnetic states, and are extrapolated from a smearing of 0.1 eV to none. PBEsol, RPBE and optB86b-vdW gave single points on the coarse mesh, with spin only where r²SCAN has moments and with those structures stretched to each one's own lattice, and take r²SCAN's correction for the mesh.", "search": "The potential found 3 forms and tried 21 paths between them. r²SCAN then made 4 relaxations, screened the saddles that could matter by single points, and made 5 climbing-image elastic bands, from bent starts. No saddle's vibrations were calculated. The search allows one vacancy, within 5.3 Å of the guest, and at most one host atom on a wrong site, so it leaves out clusters of vacancies. This is diffusion through the perfect lattice, while in a real film grain boundaries are often much faster.", "definitions": "The migration barrier is the highest saddle of the lowest path found on which the guest can travel without end, over the defect's lowest form. The pair has to travel as a whole, so the vacancy must also get round the guest, or leave it and come back. A binding energy is positive where the two attract. The activation energies are the highest saddle over the lone guest on its site, with and without the cost of making the vacancy, and hold at low temperature while few guests are paired. But where a vacancy costs less than the binding energy, most guests on these sites are paired in equilibrium, so the one with equilibrium vacancies counts from the pair, and equals the migration barrier. Clusters aren't allowed for. A guest that prefers another sort of site has to pay that difference too. A removed host atom joins the host. A relaxation volume is by how much the defect would swell a free crystal, and directions are on the conventional cell's three axes.", "known_errors": "Against measurements, the main method's activation energies were 7% off on average (0.23 eV, and at worst 32% too low, for Pt in Pt) for self-diffusion in 9 metals, and 6% off on average (0.22 eV, and at worst 17% too high, for Al in Zr) for 14 solutes in Ni, W, Ti and Zr. Differences between guests in one host were off by 0.28 eV, which is 74% of their mean size, and 10 of the 11 over 0.3 eV had the right sign. That misses our mark for the differences. The barrier wasn't checked apart from the other terms. In tests, a final mesh 1.6 times as dense moved 9 barriers by 0.01 eV on average (0.4% of their size, and 0.03 eV at most), and 21 vacancies' formation energies by 0.03 eV on average (1.4% of their size, and 0.13 eV at most). Cells of twice the size moved 14 barriers by 0.09 eV on average (3.0% of their size, and 0.39 eV at most), and 12 vacancies' formation energies by 0.07 eV on average (2.3% of their size, and 0.29 eV at most). VASP in our DFT code's place moved 7 barriers by 0.01 eV on average (0.3% of their size, and 0.02 eV at most), and 4 vacancies' formation energies by 0.01 eV on average (0.3% of their size, and 0.02 eV at most). The search can miss a lower path or form. Of 53 routes that a test searched again, twice as hard and with other potentials, 4 ended with a saddle or a resting form over 0.1 eV lower, and 2 with one that much higher, by up to 23% of the barrier. Binding energies are less sure in proportion. The denser mesh moved 7 of them by 0.03 eV on average (9% of their size, and 0.06 eV at most), and the larger cells moved 10 by 0.04 eV (10%, and 0.14 eV at most).", "host": {"name": "Au", "structure": "face-centred cubic", "space_group": "Fm-3m (225)", "r²SCAN lattice constants, Å": [4.125, 4.125, 4.125], "r²SCAN bulk modulus, GPa": 154, "supercell": "108 sites, at least 12.37 Å from their images"}, "values": {"migration barrier, eV": {"r²SCAN": 0.33, "PBEsol": 0.48, "RPBE": 0.34, "optB86b-vdW": 0.34}, "vacancy's formation energy, eV": {"r²SCAN": 0.43, "PBEsol": 0.66, "RPBE": 0.29, "optB86b-vdW": 0.61}, "activation energy with equilibrium vacancies, eV": {"r²SCAN": 0.7, "PBEsol": 1.1, "RPBE": 0.58, "optB86b-vdW": 0.91}, "binding energy of the lowest pair, eV": {"r²SCAN": 0.06, "PBEsol": 0.03, "RPBE": 0.05, "optB86b-vdW": 0.04}, "activation energy at a fixed concentration of vacancies, eV": {"r²SCAN": 0.27, "PBEsol": 0.45, "RPBE": 0.29, "optB86b-vdW": 0.3}, "r²SCAN binding energy of a pair 5.05 Å apart, partly with the quicker settings, eV": -0.03, "the path's highest hop that moves the guest": {"in which": "the guest moves 2.88 Å", "its top over the lowest pair, eV": {"r²SCAN": 0.33, "PBEsol": 0.49, "RPBE": 0.34, "optB86b-vdW": 0.36}}, "directions": "That barrier is for travel in all three dimensions.", "agreement": "r²SCAN, PBEsol, RPBE and optB86b-vdW put the migration barrier from 0.33 to 0.48 eV, a spread of 45% of r²SCAN's value."}, "rates": {"about": "Each is log₁₀ of a rate in s⁻¹, as ν exp(−E/kT) with that functional's energy. ν is 2.7 THz, the frequency in a sine-shaped well of the limiting hop's r²SCAN height, length and mass. That leaves out the entropy and the number of equivalent hops, which can add two or more decades, and an error of 0.1 eV is 0.75 decades at 400 °C.", "one pair's passages over the highest saddle": {"100 °C": {"r²SCAN": 8.0, "PBEsol": 6.0, "RPBE": 7.8, "optB86b-vdW": 7.8}, "400 °C": {"r²SCAN": 10.0, "PBEsol": 8.8, "RPBE": 9.9, "optB86b-vdW": 9.9}, "800 °C": {"r²SCAN": 10.9, "PBEsol": 10.2, "RPBE": 10.8, "optB86b-vdW": 10.8}}, "one guest atom's, with equilibrium vacancies": {"100 °C": {"r²SCAN": 2.9, "PBEsol": -2.5, "RPBE": 4.7, "optB86b-vdW": 0.1}, "400 °C": {"r²SCAN": 7.2, "PBEsol": 4.2, "RPBE": 8.1, "optB86b-vdW": 5.6}, "800 °C": {"r²SCAN": 9.1, "PBEsol": 7.2, "RPBE": 9.7, "optB86b-vdW": 8.1}}}, "the lowest form, in r²SCAN": {"form": "The guest is on a site of Au, 0.05 Å from its centre. Empty site: Au (4.1 Å from the guest).", "guest's nearest atoms' distances, Å": {"Au": [2.83, 2.83, 2.83, 2.83, 2.84, 2.84, 2.84, 2.84, 2.88, 2.89, 2.89, 2.89]}, "guest's Bader charge, e": 1.84, "guest's Bader volume, Å³": 7.4, "guest's moment, μB": 0.0, "relaxation volume, Å³": -9.8, "atoms around the guest (x y z from it, Å)": "Au 0.00 -2.01 -1.99; Au 0.00 -2.01 1.99; Au 1.99 -2.01 0.00; Au -1.99 -2.02 0.00; Au -2.01 0.03 2.01; Au 2.01 0.03 2.01; Au -2.01 0.03 -2.01; Au 2.01 0.03 -2.01; Au 0.00 2.07 -2.01; Au 0.00 2.07 2.01; Au 2.02 2.07 0.00; Au -2.02 2.07 0.00"}, "the highest saddle, in r²SCAN": {"on a hop in which": "the guest moves 2.88 Å", "guest's nearest atoms' distances, Å": {"Au": [2.5, 2.5, 2.53, 2.53, 2.9, 2.9]}, "guest's Bader charge, e": 1.98, "guest's Bader volume, Å³": 8.2, "guest's moment, μB": 0.0, "relaxation volume, Å³": -6.2, "atoms around the guest (x y z from it, Å)": "Au -0.89 0.89 2.17; Au -0.89 0.89 -2.17; Au 1.13 -1.13 1.97; Au 1.13 -1.13 -1.97; Au -2.80 0.75 0.00; Au -0.75 2.80 0.00; Au 1.12 -3.20 0.00; Au 3.20 -1.12 0.00"}, "path": {"about": "Energies here are r²SCAN's with the quicker settings, over form A, which is the lowest with the final ones. These hops can be repeated without end, and each round advances the guest by 1.46 Å along [0 1 -1] on average.", "forms": {"A": {"energy, eV": 0.0, "form": "The guest is on a site of Au, 0.05 Å from its centre. Empty site: Au (4.1 Å from the guest)."}, "B": {"energy, eV": 0.04, "form": "The guest is on a site of Au, 0.02 Å from its centre. Empty site: Au (2.9 Å from the guest)."}}, "hops": [{"from": "B", "to": "B", "in which": "the guest moves 2.88 Å", "top, eV": 0.37}, {"from": "B", "to": "B", "in which": "an atom of Au moves 2.59 Å", "top, eV": 0.26}]}, "run_times": ["r²SCAN relaxation of the perfect supercell, in our DFT code (108 atoms): 112 s on 16 vCPUs (AMD EPYC).", "r²SCAN single points at the full cutoff, on the fine mesh with a search for lower electronic states, and on the coarse mesh, in our DFT code, 8 runs (107 to 108 atoms): 39 to 56 s each on one H100.", "single points in PBEsol, RPBE, optB86b-vdW, in our DFT code, 4 runs (107 to 108 atoms): 10 to 34 s each on one H100.", "relaxations of a reference crystal or molecule in each functional, in our DFT code, 4 runs (1 atoms): 5 to 14 s each on 8 vCPUs (AMD EPYC, Intel Xeon).", "a search for forms and paths with the learned potential PET-MAD-S 1.6, which only proposes structures (107 atoms): 497 s on 8 vCPUs (AMD EPYC).", "a stretch of the search for the lowest path, which is many r²SCAN relaxations and elastic bands, in our DFT code (107 atoms): 121 s on one H100.", "a search for single sites' forms with the learned potential PET-MAD-S 1.6, which only proposes structures, 2 runs (107 to 108 atoms): 132 to 205 s each on 4 vCPUs (Intel Xeon).", "r²SCAN relaxations of one site, in our DFT code, 2 runs (107 to 108 atoms): 84 to 106 s each on 8 vCPUs (AMD EPYC)."]}